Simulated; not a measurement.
{"formula": "LiCoRhF6", "space_group": "P4_2nm", "property": "magnetic ground state among collinear orders", "method": {"name": "r²SCAN+U (U = 2.3 eV on Co)", "program": "dft", "known_error": "On oxides and halides with a U in our tests, it told rightly whether a magnet has a net moment or is an antiferromagnet in 158 of 184, missed measured ordered moments by 0.3 μB on average, and gave an order to 10 of 11 that really have none. Its competing phases and elements may have used any of our builds. Put on one zero, their energies agreed within 0.13 meV per atom in nine of ten, but about one magnetic run in fifty ended in another state."}, "notes": ["The moments are spins alone, and a site's is that within a sphere whose radius is about 0.4 of its atom's shortest bond.", "In our tests on five chlorides and bromides, the gap in r²SCAN with a U was up to 1.5 eV too narrow. We have tested no fluoride, whose gap may be several eV too narrow."], "caution": "Some of these results are doubtful; see the notes after them.", "values": {"magnetic_order": "antiferromagnetic", "kind_of_order_is_decided_in_this_method": true, "net_moment_μB_per_formula_unit": 0.0, "site_moments_μB": {"Co": [2.63, -2.63]}, "list_of_orders": [{"order": "the ground state's order (spins opposed in half of the Co–Co pairs at 4.65 Å and half at 5.70 Å)", "energy_meV_per_magnetic_atom": -1.3}, {"order": "spins opposed in all of the Co–Co pairs at 4.65 Å and half at 5.70 Å", "energy_meV_per_magnetic_atom": -0.4}, {"order": "parallel spins", "energy_meV_per_magnetic_atom": 0}, {"order": "spins opposed in none of the Co–Co pairs at 4.65 Å and half at 5.70 Å", "energy_meV_per_magnetic_atom": 0.0}]}, "structure": {"cell": {"a": 4.652, "c": 9.307}, "sites": [["Li", "2a", 0, 0, 0], ["Co", "2a", 0, 0, 0.3297], ["Rh", "2a", 0, 0, 0.6655], ["F", "4c", 0.1946, 0.1946, 0.5025], ["F", "4c", 0.1941, 0.1941, 0.8299], ["F", "4c", 0.1986, 0.1986, 0.1625]], "relaxed_in": "r²SCAN+U (U = 2.3 eV on Co)", "starting_structure": "a calculated one from the Alexandria database"}, "ground_state": {"method": "r²SCAN+U", "program": "dft", "energy_above_hull_meV_per_atom": 0}, "notes_on_the_results": {"notes": ["By their coarse meshes of k-points, the list's energies can be several meV off.", "Spins are opposed in half of the Co–Co pairs at 4.65 Å and in half at 5.70 Å. The spins form (100) layers 2.3 Å apart, two up and two down.", "This is the lowest state found from eight collinear starts. The list's distances and energies, per Co, are from rougher runs with fewer k-points, on the structure relaxed from parallel spins. With the full k-points, and relaxed only where that promised a gain, this state lies 1.3 meV per Co below parallel spins. Relaxing this order promised next to no gain, so its structure is the one to which the parallel start relaxed. The list leaves out further states, from 0.0 up.", "The electrons with a U may settle in several states, and this is the lowest that a search found in this cell."]}}